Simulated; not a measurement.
{"formula": "Ce2Hf2O5S2", "space_group": "I4/mmm", "property": "magnetic ground state among collinear orders", "method": {"name": "r²SCAN", "program": "dft", "known_error": "On compounds of Ce, Yb and the actinides in our tests, it told rightly whether a magnet has a net moment or is an antiferromagnet in 29 of 41, and gave moments to 30 of 43 that have no magnetic order. Its competing phases and elements may have used any of our builds. Put on one zero, their energies agreed within 0.13 meV per atom in nine of ten, but about one magnetic run in fifty ended in another state."}, "notes": ["The moments are spins alone, and a site's is that within a sphere whose radius is about 0.4 of its atom's shortest bond.", "The values with spin–orbit coupling rest on a further run, with no atom moved and the spins started along c. All the others leave it out. A small change in Ce's spin doesn't show that the coupling matters little.", "r²SCAN leaves the 4f electron of trivalent Ce at the Fermi level, which can make an insulator a metal. A partly filled 4f shell has several states in r²SCAN, and a calculation can end in one that is up to 0.1 eV per atom above the lowest.", "Beside the open 4f shell of trivalent Ce, Eu or Yb, the gap in r²SCAN usually opens at the 4f levels, and was 4 to 8 times too narrow in our tests on five oxides.", "The moment on Ce is the spin alone, without the orbital moment, which opposes the spin and is usually larger."], "caution": "Some of these results are doubtful; see the notes after them.", "structure": {"cell": {"a": 3.999, "c": 24.042}, "sites": [["Ce", "4e", 0, 0, 0.3293], ["Hf", "4e", 0, 0, 0.0805], ["O", "2a", 0, 0, 0], ["O", "8g", 0, 0.5, 0.1029], ["S", "4e", 0, 0, 0.2046]], "relaxed_in": "r²SCAN", "starting_structure": "a calculated one from the Alexandria database"}, "values": {"magnetic_order": "ferromagnetic", "kind_of_order_is_decided_in_this_method": false, "net_moment_μB_per_formula_unit": 2.0, "magnetisation_T": 0.12, "site_moments_μB": {"Ce": 0.96}, "with_spin_orbit": {"sizes_of_spin_moments_μB": {"Ce": 0.95}, "net_spin_moment_μB_per_formula_unit": 1.98}, "without_it_on_the_same_k_points": {"sizes_of_spin_moments_μB": {"Ce": 0.96}, "net_spin_moment_μB_per_formula_unit": 2.0}, "list_of_orders_from_another_structure_or_filling": [{"order": "spins opposed in none of the Ce–Ce pairs at 4.00 Å, none at 4.75 Å, none at 5.66 Å and all at 8.21 Å", "energy_meV_per_magnetic_atom": -0.1}, {"order": "parallel spins", "energy_meV_per_magnetic_atom": 0}, {"order": "spins opposed in none of the Ce–Ce pairs at 4.00 Å, all at 4.75 Å, none at 5.66 Å and all at 8.21 Å", "energy_meV_per_magnetic_atom": 0.1}, {"order": "spins opposed in half of the Ce–Ce pairs at 4.00 Å, half at 4.75 Å, all at 5.66 Å and none at 8.21 Å", "energy_meV_per_magnetic_atom": 0.4}]}, "ground_state": {"method": "r²SCAN", "program": "dft", "energy_above_hull_meV_per_atom": 0}, "notes_on_the_results": {"notes": ["Opposed spins lay about as low or lower in the rougher runs, and that order may not have been relaxed in the structure by which parallel spins then gained, so the kind of order isn't decided.", "By their coarse meshes of k-points, the list's energies can be several meV off.", "The runs in the list of orders had another structure, spin state or filling of the orbitals than the ground state, so their energies don't measure the coupling of its spins.", "The pairs that S bridges at over 140° are Ce–S–Ce at 5.66 Å (148°).", "This is the lowest state found from 23 collinear starts. The list's distances and energies, per Ce, are from rougher runs with fewer k-points, on one structure close to the final one. With the two compared states relaxed and with the full k-points, the best other state (spins opposed in all of the pairs at 4.00 Å, half at 4.75 Å, none at 5.66 Å and all at 8.21 Å) lies 1.1 meV per Ce higher. The list leaves out further states, from +0.4 up.", "Parallel spins gain 238 meV per Ce on leaving the crystal's symmetry, under which the electrons share a degenerate level's orbitals equally. That comes from filling some of those orbitals rather than others, together with the distortion, and mostly from the filling if the atoms hardly move.", "Spin–orbit coupling, which the search of orders leaves out, splits an f shell's levels by itself, so the real crystal may gain nothing by distorting."]}}